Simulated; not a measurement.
{"formula": "Pd8CuSi2", "space_group": "Immm", "property": "relaxed structure and formation energy", "method": {"name": "r²SCAN", "program": "dft", "known_error": "On alloys and other crystals with few anions or none in our tests, it missed measured formation enthalpies by 0.05 eV per atom and volumes by 1.5% on average. Its competing phases and elements may have used any of our builds. Put on one zero, their energies agreed within 0.13 meV per atom in nine of ten, but about one magnetic run in fifty ended in another state."}, "notes": ["A learned potential took the relaxation's first steps, and DFT finished it. No distortion of lower symmetry was looked for, except any that an order of spins or orbitals brings, so the crystal may be unstable against one.", "The hull is built from a list of measured and predicted phases of these elements, in the same method. Most of those were relaxed by a learned potential and then loosely by DFT, which in a few left the potential's cell as it was.", "In our tests the cohesive energies of 22 transition metals missed by 0.4 eV per atom on average, and a compound carries its elements' errors in proportion.", "The states at the Fermi level are averaged over about 0.1 eV.", "A label such as Pd1 counts that element's sites, in the structure's order.", "The formation energy is relative to fcc Pd (ferromagnetic in r²SCAN, unlike the real metal; the moments lower that metal by about 10 meV per Pd atom), fcc Cu and diamond Si.", "Our list of phases has no other structure of this formula, so none was compared."], "values": {"formation_energy_eV_per_atom": -0.408, "energy_above_hull_meV_per_atom": 59, "cohesive_energy_eV_per_atom": 4.59, "band_gap_eV": 0.0, "states_at_fermi_level_per_eV_per_atom": 0.37, "unenhanced_sommerfeld_coefficient_mJ_per_K2_per_mol_of_atoms": 0.87, "density_g_per_cm3": 10.25, "volume_Å3_per_atom": 14.3, "magnetic_order": "none", "dimensions_of_bonding": 3, "is_polar": false, "nearest_neighbours_Å": {"Pd–Si": 2.51, "Pd–Cu": 2.57}, "neighbours": {"Pd1": "2 Si at 2.57 Å, 7 Pd (1 at 2.62, 2 at 2.70 and 4 at 2.73 Å) and 2 Cu at 2.91 Å", "Pd2": "2 Cu at 2.57 Å, 8 Pd (4 at 2.70 and 4 at 2.78 Å) and 2 Si at 2.75 Å [cuboctahedron]", "Pd3": "3 Si (2 at 2.51 and 1 at 2.57 Å), 8 Pd at 2.70 to 3.02 Å and 1 Cu at 2.70 Å", "Cu": "12 Pd (4 at 2.57, 4 at 2.70 and 4 at 2.91 Å) [cuboctahedron]", "Si": "10 Pd (4 at 2.51, 4 at 2.57 and 2 at 2.75 Å)"}, "shortest_distances_of_other_pairs_Å": {"Cu–Si": 3.55, "Cu–Cu": 3.95, "Si–Si": 3.95}, "lowest_mixture_of_other_formulas": [{"formula": "Pd3Si", "space_group": "Pnma", "share_of_atoms": 0.485, "formation_energy_eV_per_atom": -0.608, "structure_is_from": "the Materials Project"}, {"formula": "Pd9Si2", "space_group": "Pnma", "share_of_atoms": 0.333, "formation_energy_eV_per_atom": -0.451, "structure_is_from": "the Materials Project"}, {"formula": "PdCu", "space_group": "Pm-3m", "share_of_atoms": 0.182, "formation_energy_eV_per_atom": -0.124, "structure_is_from": "the Materials Project"}], "energy_above_that_mixture_meV_per_atom": 59}, "structure": {"cell": {"a": 3.955, "b": 6.901, "c": 11.527}, "sites": [["Pd", "4g", 0, 0.3101, 0], ["Pd", "4i", 0, 0, 0.1428], ["Pd", "8l", 0, 0.2187, 0.3371], ["Cu", "2b", 0, 0.5, 0.5], ["Si", "4j", 0.5, 0, 0.3083]], "relaxed_in": "r²SCAN", "before_relaxation": {"source": "a calculated one from the Alexandria database", "space_group": "Immm", "cell": {"a": 3.998, "b": 6.961, "c": 11.684}, "sites": [["Pd", "4g", 0, 0.3098, 0], ["Pd", "4i", 0, 0, 0.1428], ["Pd", "8l", 0, 0.2179, 0.3369], ["Cu", "2b", 0, 0.5, 0.5], ["Si", "4j", 0.5, 0, 0.3084]]}}, "notes_on_the_results": {"notes": ["No lower state came from starting with parallel spins."]}, "run_times": {"relaxation_and_ground_state": ["The learned potential PET-MAD, first guess at the structure, which DFT may not use (11 atoms): 10 s on 4 vCPUs (Intel Xeon).", "r²SCAN single point, 5 runs (11 atoms): from 16 s (72 k-points, spin-polarised) to 39 s (540 k-points) on 4 vCPUs (Intel Xeon), summing to 2.1 min.", "r²SCAN relaxation (11 atoms, 240 k-points, 6 steps): 16 s on 16 vCPUs (Intel Xeon).", "r²SCAN single point with band energies (11 atoms, 300 k-points, bands at 233 k-points): 13 s on 16 vCPUs (Intel Xeon).", "Together these used 17 vCPU-minutes."]}}